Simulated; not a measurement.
{"formula": "ZnP2O6", "space_group": "C2/c", "property": "vacancy", "of": {"defect": "O vacancy", "site": ["O", "8f", 0.1495, 0.2571, 0.191], "charge": 0}, "method": {"name": "r²SCAN supercell, relaxed in a fixed cell", "program": "dft", "known_error": "In 25 pure metals the vacancy's energy was 0.3 eV from the measured one on average and up to 1.1 eV off, and O's in twelve oxides 0.8 eV and up to 1.9; no alloy or metallic compound was checked, and of magnetic compounds only two oxides, whose O vacancies were 0.3 and 0.9 eV too high."}, "notes": ["It is in a supercell of 108 atoms that repeats every 10.2 Å.", "In the compound the chemical potential of O is at most its element's, and wherever it is lower, the vacancy costs less by as much.", "Only the neutral defect was calculated, though in a crystal with a gap a charged one may cost less.", "An element's sites are numbered in the order in which the structure lists them.", "The remaining notes are on the crystal's structure and ground state.", "The gap in r²SCAN is typically 20 to 30% too narrow, by our tests."], "structure": {"cell": {"a": 9.752, "b": 8.874, "c": 4.982, "beta": 108.44}, "sites": [["Zn", "4e", 0, 0.117, 0.25], ["P", "8f", 0.2132, 0.4101, 0.241], ["O", "8f", 0.125, 0.0734, 0.6578], ["O", "8f", 0.148, 0.494, 0.4584], ["O", "8f", 0.1495, 0.2571, 0.191]], "relaxed_in": "r²SCAN", "starting_structure": "a measured one from the Crystallography Open Database"}, "values": {"formation_energy_with_its_atom_put_in_its_element_eV": 4.28, "the_same_with_no_atom_moved_eV": 4.71, "element_as": "O₂ molecules", "change_of_net_moment_muB": 0.0}, "ground_state": {"method": "r²SCAN", "program": "dft", "energy_above_hull_meV_per_atom": 0, "magnetic_order": "none"}, "notes_on_the_results": {"notes": ["Of the sites that DFT relaxed, the cheapest is O3.", "Relaxing moves the nearest atom, P, by 0.17 Å inwards.", "The crystal's gap in r²SCAN is 5.71 eV, and the vacancy leaves 2.0 electrons in it, about 1.0 eV above the valence band.", "A learned potential (PET-OMat) gave DFT its first guesses, and found no other low minimum by pushing the atoms around this vacancy. Also relaxed: O1, 0.04 eV higher (its largest move is P's 0.22 Å and its highest filled level lies about 0.9 eV above the valence band); O2, 0.42 eV higher (its largest move is O's 0.51 Å and its shortest new contact is P–P at 2.40 Å)."]}, "run_times": {"this_property": ["The learned potential PET-OMat, relaxations of a supercell with a vacancy (107 atoms, 3 defect positions): 97 s on 16 vCPUs (Intel Xeon).", "r²SCAN relaxation in a fixed cell, 5 runs (6 k-points): from 24 s (107 atoms, 6 steps) to 37 s (108 atoms, 6 steps) on 16 vCPUs (AMD EPYC), summing to 2.8 min.", "r²SCAN single point, 13 runs (107 atoms): from 17 s (6 k-points) to 45 s (6 k-points, spin-polarised) on 16 vCPUs (AMD EPYC), summing to 6.9 min.", "r²SCAN single point, 2 runs (18 atoms): 12 s (36 k-points) and 23 s (72 k-points) on 4 vCPUs (AMD EPYC).", "Together these used 3.1 vCPU-hours.", "Its runs, timed or not, include those on the perfect crystal, but not any shared ones behind its element's energy."]}}